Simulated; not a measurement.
{"formula": "RbKBr2", "space_group": "R-3m", "property": "electric field gradients and quadrupole couplings", "method": {"name": "r²SCAN+rVV10", "program": "dft", "known_error": "In our tests on 74 crystals, 83 quadrupole couplings of various elements lay typically 10% from the measured ones, and within 25% four times in five, though small ones can be far off."}, "notes": ["The gradients are for atoms at rest. Vzz is the tensor's principal value of largest size. A coupling is the size of eQVzz/h, for the isotope's tabulated quadrupole moment Q (Stone, IAEA, INDC(NDS)-0833, 2021).", "The remaining notes are on the crystal's structure and ground state.", "The gap of a halide in r²SCAN+rVV10 is typically 25 to 35% too narrow, by our tests."], "structure": {"cell": {"a": 4.726, "c": 23.247}, "sites": [["Rb", "3a", 0, 0, 0], ["K", "3b", 0, 0, 0.5], ["Br", "6c", 0, 0, 0.2457]], "relaxed_in": "r²SCAN+rVV10", "starting_structure": "a calculated one from the Alexandria database"}, "values": {"sites": {"Rb": {"Vzz_1e21_V_per_m2": -0.9, "asymmetry": 0.0, "isotope": "87Rb", "quadrupole_coupling_size_MHz": 2.92, "highest_NQR_line_MHz": 1.46}, "K": {"Vzz_1e21_V_per_m2": 0.3, "asymmetry": 0.0, "isotope": "39K", "quadrupole_coupling_size_MHz": 0.433, "highest_NQR_line_MHz": 0.217}, "Br": {"Vzz_1e21_V_per_m2": -0.028, "asymmetry": 0.0, "Vzz_axis": "along c", "isotope": "79Br", "quadrupole_coupling_size_MHz": 0.206, "highest_NQR_line_MHz": 0.103}}}, "ground_state": {"method": "r²SCAN+rVV10", "program": "dft", "energy_above_hull_meV_per_atom": 4, "magnetic_order": "none"}, "notes_on_the_results": {"notes": ["By Löwdin's projections, Br's p orbital along the axis of Vzz holds 1.93 electrons, and the two across it 1.93 each on average. These counts move charge from anions to cations, so they compare only between sites with like neighbours, and to about 0.03 electron. In our tests an imbalance of under 0.2 electron followed the gradient poorly."]}, "run_times": {"this_property": ["r²SCAN+rVV10 single point with electric field gradients (4 atoms, 256 k-points): 10 s on 4 vCPUs (Intel Xeon).", "r²SCAN+rVV10 single point (4 atoms, 256 k-points): 12 s on 4 vCPUs (Intel Xeon).", "Together these used 88 vCPU-seconds."]}}